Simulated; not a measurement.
{"formula": "C10H16BrCuN4S2", "space_group": "C2/c", "property": "spin–orbit splittings at the band edges", "method": {"name": "r²SCAN with spin–orbit coupling", "program": "dft", "known_error": "In our tests on 11 semiconductors with no atom heavier than tellurium, r²SCAN's split-off energies were typically 5% under the measured ones (in Carrier and Wei, arXiv:cond-mat/0403409), while its gaps are usually too narrow, and its spin splittings have had only one test against measurement (Sakano et al., arXiv:1205.3005)."}, "notes": ["The bands, and so the gap, were made self-consistent with spin–orbit coupling, with no atom moved.", "The crystal has an inversion, which with time reversal keeps every level twofold, so no band's spins are split.", "Coordinates of k are in the reciprocal axes of the conventional cell.", "The remaining notes are on the crystal's structure and ground state.", "r²SCAN binds monovalent Cu in halides too weakly against divalent Cu and the metal, by 0.3 to 0.5 eV for each Cu atom in our tests against measurement. So it makes the real CuCl, CuBr and CuI unstable, and halides with less Cu too stable.", "r²SCAN+rVV10 puts Cu's and Ag's filled d levels too high, so such a compound's gap is typically 0.6 to 1.1 eV too narrow, and can close."], "structure": {"cell": {"a": 10.157, "b": 9.553, "c": 15.527, "beta": 101.83}, "sites": [["N", "8f", 0.0696, 0.1869, 0.0023], ["N", "8f", 0.2282, 0.1425, 0.1152], ["H", "8f", 0.0248, 0.3611, 0.5662], ["H", "8f", 0.0674, 0.1934, 0.6159], ["H", "8f", 0.1052, 0.4263, 0.7962], ["H", "8f", 0.1182, 0.0299, 0.9147], ["H", "8f", 0.1323, 0.2465, 0.5229], ["H", "8f", 0.1422, 0.2435, 0.788], ["H", "8f", 0.178, 0.4723, 0.4392], ["H", "8f", 0.2414, 0.3736, 0.7481], ["Cu", "4e", 0, 0.2583, 0.25], ["C", "8f", 0.0457, 0.2515, 0.5543], ["C", "8f", 0.1219, 0.2277, 0.086], ["C", "8f", 0.143, 0.0765, 0.9794], ["C", "8f", 0.1844, 0.3488, 0.7985], ["C", "8f", 0.242, 0.0487, 0.0503], ["S", "8f", 0.0677, 0.3629, 0.1416], ["Br", "4e", 0, 1.0079, 0.25]], "relaxed_in": "r²SCAN+rVV10", "starting_structure": "a measured one from the Crystallography Open Database"}, "values": {"r²SCAN_gap_without_the_coupling_eV": 3.13, "r²SCAN_gap_with_the_coupling_eV": 3.11, "valence_top_at": "Γ", "conduction_bottom_at": "near k = (0.25, 0, 0.25)", "valence_spin_splitting_meV": 0, "valence_spin_splitting_coefficient_α_eV_Å": 0, "conduction_spin_splitting_meV": 0, "conduction_spin_splitting_coefficient_α_eV_Å": 0}, "ground_state": {"method": "r²SCAN+rVV10", "program": "dft", "energy_above_hull_meV_per_atom": 185, "magnetic_order": "none"}, "notes_on_the_results": {"notes": ["Without the coupling, neither edge is a threefold level that lies clear of the other bands, so no split-off energy is given."]}, "run_times": {"this_property": ["r²SCAN single point, 2 runs (68 atoms): 8 s (16 k-points) and 15 s (48 k-points) on 16 vCPUs (AMD EPYC).", "r²SCAN single point with band energies, 2 runs (68 atoms, 16 k-points): 18 s (bands at 15 k-points) and 33 s (bands at 52 k-points) on 16 vCPUs (Intel Xeon).", "r²SCAN+SOC single point with band energies (68 atoms, 16 k-points, with a search for the band edges over many further k-points): 19 s on 16 vCPUs (AMD EPYC).", "Together these used 25 vCPU-minutes."]}}